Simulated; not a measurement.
{"series": "BH2N(CH3)2* → BHN(CH3)2* + H*, on the clean faces of conductors", "what_changes": "the face", "about": "These values are gathered from the members' own records, and the series may have further members that aren't given here. A pair of members is compared in the methods that have both. The methods disagree on it if two put it in opposite orders, each by more than any stated margin, and it's otherwise too close to tell if one is within that margin. Signs are counted likewise. A percentage is null where the mean size is within the margin. Agreement between methods doesn't show that they're right.", "quantities": [{"quantity": "the reaction's energy, in eV", "methods_and_checks": ["Plane-wave PAW DFT. rev-vdW-DF2 made the structures and vibrations, from starts that learned potentials proposed, and r²SCAN+rVV10, optB88-vdW and RPBE are single points on those structures. optB88-vdW is close kin to rev-vdW-DF2, so their agreement shows little, and RPBE has no dispersion, so it binds large fragments too weakly. A star marks what is adsorbed. Each fragment is alone in its cell on a clean face, where a film that grows is crowded and rough. Energies are electronic, with no zero-point energy unless they say so. Against 9 binding energies of H, O and small molecules on Ru, Rh and Ir, derived from measurements, the mean absolute error was 0.33 eV (29% of the mean size) in rev-vdW-DF2, 0.49 (43%) in r²SCAN+rVV10, 0.33 (29%) in optB88-vdW and 0.29 (25%) in RPBE. In rev-vdW-DF2, all of them were too strong. RPBE's error is mostly that of NH₃ and two alkanes, which it binds too weakly or not at all. In rev-vdW-DF2, 7 differences between them of over 0.2 eV (0.61 on average) were 25% off, and 100% had the right sign. So rev-vdW-DF2 missed our pass mark (0.2 eV and 25%, with differences under 50% off and 85% right in sign). Trends between faces are barely tested. No measured case had a halogen, a precursor or a large ligand, or was on Mo or a compound."], "members": [{"member": "Mo(110)", "rev-vdW-DF2": 0.02, "r²SCAN+rVV10": -0.03, "optB88-vdW": 0.05, "RPBE": -0.06}, {"member": "Mo(111)", "rev-vdW-DF2": -0.23, "r²SCAN+rVV10": -0.32, "optB88-vdW": -0.2, "RPBE": -0.29}, {"member": "Mo(321)", "rev-vdW-DF2": -0.45, "r²SCAN+rVV10": -0.55, "optB88-vdW": -0.38, "RPBE": -0.32}, {"member": "W(110)", "rev-vdW-DF2": 0.0, "r²SCAN+rVV10": -0.11, "optB88-vdW": 0.03, "RPBE": -0.11}], "agreement": {"margin": 0.05, "all methods but RPBE": {"on_each_member's_sign": {"agree": 2, "disagree": 0, "too_close_to_tell": 2}, "on_each_pair's_order": {"agree": 5, "disagree": 0, "too_close_to_tell": 1}}, "all methods": {"on_each_member's_sign": {"agree": 2, "disagree": 0, "too_close_to_tell": 2}, "on_each_pair's_order": {"agree": 4, "disagree": 0, "too_close_to_tell": 2}}, "r²SCAN+rVV10 against rev-vdW-DF2": {"on_each_member's_sign": {"agree": 2, "disagree": 0, "too_close_to_tell": 2}, "on_each_pair's_order": {"agree": 5, "disagree": 0, "too_close_to_tell": 1}, "mean_difference": -0.0875, "mean_absolute_difference_as_percent_of_the_mean_size": 50.0, "mean_absolute_difference_in_changes_between_members_as_percent_of_their_mean_size": 11.6}, "optB88-vdW against rev-vdW-DF2": {"on_each_member's_sign": {"agree": 2, "disagree": 0, "too_close_to_tell": 2}, "on_each_pair's_order": {"agree": 5, "disagree": 0, "too_close_to_tell": 1}, "mean_difference": 0.04, "mean_absolute_difference_as_percent_of_the_mean_size": 22.9, "mean_absolute_difference_in_changes_between_members_as_percent_of_their_mean_size": 7.3}, "RPBE against rev-vdW-DF2": {"on_each_member's_sign": {"agree": 2, "disagree": 0, "too_close_to_tell": 2}, "on_each_pair's_order": {"agree": 4, "disagree": 0, "too_close_to_tell": 2}, "mean_difference": -0.03, "mean_absolute_difference_as_percent_of_the_mean_size": 54.3, "mean_absolute_difference_in_changes_between_members_as_percent_of_their_mean_size": 45.1}}}, {"quantity": "the barrier, as the rise from the reactants to the highest of them, the top and the products, in eV", "methods_and_checks": ["Plane-wave PAW DFT. rev-vdW-DF2 made the structures and vibrations, from starts that learned potentials proposed, and r²SCAN+rVV10, optB88-vdW and RPBE are single points on those structures. optB88-vdW is close kin to rev-vdW-DF2, so their agreement shows little, and RPBE has no dispersion, so it binds large fragments too weakly. A star marks what is adsorbed. Each fragment is alone in its cell on a clean face, where a film that grows is crowded and rough. Energies are electronic, with no zero-point energy unless they say so. Against 15 barriers of small molecules on Ru, Rh, Ir and NiAl, derived from measurements (three are those of functionals that match molecular beams, one of them RPBE), the mean absolute error was 0.41 eV (46% of the mean size) in rev-vdW-DF2, 0.50 (55%) in r²SCAN+rVV10, 0.35 (39%) in optB88-vdW and 0.16 (18%) in RPBE. On average rev-vdW-DF2 put the 7 from the gas 0.56 eV (77%) too low, the 5 splittings on the surface 0.29 eV (31%) too low and the 3 recombinations 0.28 eV (22%) too high. In rev-vdW-DF2, 29 differences between them of over 0.2 eV (0.87 on average) were 58% off, and 86% had the right sign. So rev-vdW-DF2 missed our pass mark (0.2 eV and 25%, with differences under 50% off and 85% right in sign). RPBE met it. Trends between faces are barely tested. No measured case had a halogen, a precursor or a large ligand, or was on Mo or a silicide."], "members": [{"member": "Mo(110)", "rev-vdW-DF2": 0.5, "r²SCAN+rVV10": 0.5, "optB88-vdW": 0.52, "RPBE": 0.45}, {"member": "Mo(111)", "rev-vdW-DF2": 0.19, "r²SCAN+rVV10": 0.18, "optB88-vdW": 0.16, "RPBE": 0.09}, {"member": "Mo(321)", "rev-vdW-DF2": 0.21, "r²SCAN+rVV10": 0.21, "optB88-vdW": 0.31, "RPBE": 0.41}, {"member": "W(110)", "rev-vdW-DF2": 0.44, "r²SCAN+rVV10": 0.43, "optB88-vdW": 0.45, "RPBE": 0.39}], "agreement": {"margin": 0.05, "all methods but RPBE": {"on_each_member's_sign": {"agree": 4, "disagree": 0}, "on_each_pair's_order": {"agree": 5, "disagree": 0, "too_close_to_tell": 1}}, "all methods": {"on_each_member's_sign": {"agree": 4, "disagree": 0}, "on_each_pair's_order": {"agree": 3, "disagree": 0, "too_close_to_tell": 3}}, "r²SCAN+rVV10 against rev-vdW-DF2": {"on_each_member's_sign": {"agree": 4, "disagree": 0}, "on_each_pair's_order": {"agree": 5, "disagree": 0, "too_close_to_tell": 1}, "mean_difference": -0.005, "mean_absolute_difference_as_percent_of_the_mean_size": 1.5, "mean_absolute_difference_in_changes_between_members_as_percent_of_their_mean_size": 3.4}, "optB88-vdW against rev-vdW-DF2": {"on_each_member's_sign": {"agree": 4, "disagree": 0}, "on_each_pair's_order": {"agree": 5, "disagree": 0, "too_close_to_tell": 1}, "mean_difference": 0.025, "mean_absolute_difference_as_percent_of_the_mean_size": 11.9, "mean_absolute_difference_in_changes_between_members_as_percent_of_their_mean_size": 34.5}, "RPBE against rev-vdW-DF2": {"on_each_member's_sign": {"agree": 4, "disagree": 0}, "on_each_pair's_order": {"agree": 3, "disagree": 0, "too_close_to_tell": 3}, "mean_difference": 0.0, "mean_absolute_difference_as_percent_of_the_mean_size": 29.9, "mean_absolute_difference_in_changes_between_members_as_percent_of_their_mean_size": 77.6}}}]}